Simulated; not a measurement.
{"formula": "BaAgSF", "space_group": "P4/nmm", "property": "quasiparticle band gap", "method": {"name": "G₀W₀ from r²SCAN with the DFT code's correction for the incomplete basis, without phonons or spin–orbit coupling, but for the values that name the coupling", "program": "The DFT code, with the basis correction from", "known_error": "In our tests on 29 compounds of Ag, G₀W₀ from r²SCAN with the basis correction and the self-energy's diagonal alone missed 16 measured band gaps by 0.2 eV on average (by 7% in the median) and by 0.4 at worst, and was too wide in 4 and too narrow in 12. It lay from 0.27 eV below to 0.70 eV above the 13 measured optical gaps, which excitons can lower, and differed from them by 9% in the median. Spin–orbit coupling was included in those tests."}, "notes": ["For the gap with spin–orbit coupling, each band edge is moved as the coupling moves it in r²SCAN.", "Excitons absorb light below this gap: by some tens of meV in a covalent semiconductor, by up to several tenths of an eV in an oxide, and by 1 to 4 eV where molecular ions or separate groups, such as NO₂⁻ or VO₄³⁻, hold them."], "caution": "Some of these results are doubtful; see the notes after them.", "values": {"band_gap_eV": 3.0, "gap_type": "direct, or nearly so", "valence_top_at": "Γ", "conduction_bottom_at": "Γ", "least_direct_gap_eV": 3.0, "numerical_error_eV": 0.25, "quasiparticle_weight_at_valence_top": 0.77, "quasiparticle_weight_at_conduction_bottom": 0.81, "gap_between_the_same_states_in_r²SCAN_eV": 1.9, "gap_between_the_same_states_with_bare_exchange_eV": 8.9, "band_gap_with_spin_orbit_eV": 2.99, "least_direct_gap_with_spin_orbit_eV": 2.99}, "structure": {"origin_choice": 2, "cell": {"a": 4.245, "c": 9.37}, "sites": [["Ag", "2a", 0.75, 0.25, 0], ["Ba", "2c", 0.25, 0.25, 0.3339], ["S", "2c", 0.25, 0.25, 0.8239], ["F", "2b", 0.75, 0.25, 0.5]], "relaxed_in": "r²SCAN", "starting_structure": "a calculated one from the Materials Project"}, "ground_state": {"method": "r²SCAN", "program": "dft", "energy_above_hull_meV_per_atom": 0, "band_gap_eV": 1.9, "magnetic_order": "none"}, "notes_on_the_results": {"notes": ["Other k-points, in another valley or along a flat band, lie so near an edge in energy that whether the gap is direct is too close to tell. Taken at face value, the valence band is 0.02 eV lower at Z than at Γ.", "On 50 k-points, with the screening and the empty bands cut off at 100 eV, G₀W₀'s gap is an unconverged 2.64 eV between the final edge states. Extrapolating the mesh, from 16 and 50 points, changes that by +0.01 eV. The DFT code's own correction for the incomplete basis, taken from two further runs on that finer mesh, one without it and one with it and with the program's own choice of bands and screening cutoff, changes it by +0.35 eV. The numerical error is about ±0.25 eV, mostly from the basis. The basis's share of that error isn't measured for this crystal, but is taken as 40% of the correction, and at least 0.25 eV.", "The compact d levels of Ag converge very slowly with the basis in GW, so where they form a band edge, the gap rests on the DFT code's correction for that basis, and may be off by a few tenths of an eV.", "Spin–orbit coupling changes r²SCAN's gap by under 0.02 eV.", "As is usual, this G₀W₀ takes only the self-energy's diagonal, and linearises the quasiparticle equation. The weights Z are from the runs without the basis correction.", "The DFT code gives the quasiparticle levels and their correction for the basis, and our own scripts extrapolate them in k-points and interpolate them onto a denser mesh of k-points."]}, "run_times": {"this_property": ["G₀W₀@r²SCAN quasiparticle energies with their ground state, 2 runs (8 atoms, 425 bands, 100 eV screening cutoff): 18 s (16 k-points) and 33 s (50 k-points) on 4 vCPUs (AMD EPYC).", "r²SCAN single point with band energies (8 atoms, 64 k-points, bands at 13 k-points): 10 s on 4 vCPUs (AMD EPYC).", "G₀W₀@r²SCAN quasiparticle energies without the basis correction, with their ground state (8 atoms, 50 k-points, 425 bands, 100 eV screening cutoff): 48 s on 4 vCPUs (Intel Xeon).", "G₀W₀@r²SCAN quasiparticle energies with the basis correction, with their ground state (8 atoms, 50 k-points, 264 bands, 100 eV screening cutoff): 49 s on 4 vCPUs (Intel Xeon).", "r²SCAN+SOC single point with band energies (8 atoms, 64 k-points, with a search for the band edges over many further k-points): 14 s on 16 vCPUs (AMD EPYC).", "Together these used 14 vCPU-minutes."]}}